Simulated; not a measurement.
{"formula": "CsNaSnF6", "space_group": "P312", "property": "orbital make-up of the electronic states", "method": {"name": "r²SCAN, with Löwdin's projections of the states", "program": "our DFT code", "known_error": "In our tests on 61 crystals, our DFT code and VASP agreed within 0.05 eV on a centre and 1 point on a share nine times in ten, but another choice of orbitals often changes a share by 10 to 60% of itself, and typically moves a centre by 0.1 eV, or by 0.3 for an early metal's d and 0.7 for a metal's p."}, "notes": ["Our DFT code projects the states on free atoms' orbitals, made orthogonal by Löwdin's method, and our own script averages over energy, so counts and shares are approximate.", "A shell's centre is the mean energy of the middle 80% of its filled states, over all its element's atoms, and its marks are the means around their 10% and 90% points. Its count includes its share of the bonds, so a formally empty shell has one too.", "What a shell has below the lowest energy that is counted, as in the 2s bands of N, O and F, is left out, so its count can be short.", "Energies are from the valence-band top, and states are counted down to −12 eV, or −17 for Cs 5p and Sn 5s. A shell may have gaps between its marks, so its centre is a mean and needn't be a level. Weight in a distant band can pull a mark far out, and the centre too.", "The shares of the highest filled and the lowest empty state are means over any states that are degenerate with them. Those within 0.3 eV can differ, since a flatter band nearby can outweigh that state.", "The empty d shell of Cs isn't projected on, so the other atoms' shares take in part of that weight.", "These states are calculated without spin–orbit coupling, which would split Cs 5p and Sn 5p.", "The remaining notes are on the crystal's structure and ground state.", "The gap of a halide in r²SCAN is typically 25 to 35% too narrow, by our tests."], "caution": "Some of these results are doubtful; see the notes after them.", "structure": {"cell": {"a": 5.815, "c": 6.305}, "sites": [["Cs", "1a", 0, 0, 0], ["Na", "1d", "1/3", "2/3", 0.5], ["Sn", "1f", "2/3", "1/3", 0.5], ["F", "6l", 0.4007, 0.0415, 0.6784]], "relaxed_in": "r²SCAN", "starting_structure": "a calculated one from the Alexandria database"}, "values": {"filled_shells": {"Cs 5p": {"electrons_per_atom": 6.0, "centre_eV": -3.53, "lower_mark_eV": -3.7, "upper_mark_eV": -2.2}, "Sn 5s": {"electrons_per_atom": 0.5, "centre_eV": -4.79, "lower_mark_eV": -4.8, "upper_mark_eV": -4.3}, "Sn 5p": {"electrons_per_atom": 0.7, "centre_eV": -2.36, "lower_mark_eV": -2.6, "upper_mark_eV": -1.8}, "F 2p": {"electrons_per_atom": 5.7, "centre_eV": -0.89, "lower_mark_eV": -2.8, "upper_mark_eV": -0.1}}, "shares_within_0.3_eV_of_the_valence_band_top_percent": {"F 2p": 98, "the rest": 2}, "shares_within_0.3_eV_of_the_conduction_band_bottom_percent": {"Sn 5s": 27, "F 2p": 16, "the rest": 57}, "shares_of_the_highest_filled_state_percent": {"F 2p": 93, "the rest": 7}, "shares_of_the_lowest_empty_state_percent": {"Sn 5s": 24, "F 2p": 14, "the rest": 62}}, "ground_state": {"method": "r²SCAN", "program": "our DFT code", "energy_above_hull_meV_per_atom": 25, "magnetic_order": "none"}, "notes_on_the_results": {"notes": ["The highest energy at which Cs 5p holds most of the states is −3.28 eV, and the next band begins 0.70 eV above that.", "The rest of the states lies in shells that aren't named, such as most elements' outer s, or in no orbital, as between the atoms. At the conduction-band bottom it is so large that the named shells are a poor description. Most metals' empty p shells aren't projected on, so their neighbours' counts and shares take in part of that weight.", "The remaining notes are on the crystal's structure and ground state.", "The crystal lies 25 meV per atom above another structure of this formula, a measured one (COD 1534509) in space group Pbcn."]}, "run_times": {"this_property": ["Our DFT code, r²SCAN single point with density of states (9 atoms, 100 k-points, 1,089-point k-mesh for the density of states): 15 s on 16 vCPUs (Intel Xeon)."]}}